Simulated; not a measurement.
{"material": "amorphous SiO₂/largely crystalline HfO₂ with an oxide layer of 50% Al and 50% P", "family": "dipole layers between amorphous silica and largely crystalline hafnia", "design": {"dopant": "P", "codopant": "Al", "share": 50}, "added_cations_1e14_per_cm2": {"Al": 3.63, "P": 3.63}, "method": "Learned potentials made this structure. NEP89 quenched the two films, and PET-MAD relaxed them, and then, with every mass set to 25 u, melted the middle of the stack at 5000 K, held it at 3200 K for 4.5 ps, cooled it to 1400 K in 9 ps and then to 100 K, and relaxed it. r²SCAN at 500 eV (PAW, Γ point, dipole correction) then relaxed it for up to 12 steps, towards 0.12 eV/Å. Atoms tagged 0 stayed where the potentials put them, and those tagged 2 moved as one body. The undoped stacks' and crystalline oxides' values were calculated beforehand in the DFT code, with the same PAW files. A threshold shift is the vacuum step of a blank, which is the same stack with a layer of HfO₂, less this stack's. In trials with P alone, no chain of bonds joined the silica to the hafnia in 3 of 16 cells. The shift of such a cell is that of two separate faces with the oxide between them, and not of a bonded gate stack.", "check_against_measurements": "This method missed its check: for six elements, differences between mean shifts were 0.32 V off, where 0.25 was allowed and predicting no change gives 0.44. That supports a large change's direction, and not its size. The other quantities are unchecked. Measured with Al alone, in other stacks: +40 mV for each 10¹⁴/cm² (Suarez-Segovia et al., IEEE Electron Device Letters), and +0.12 V for 0.56 nm of its oxide (Zheng et al., IEEE Transactions on Electron Devices, 2022). No measured shift was compared for P.", "limits": "There is no silicon channel, gate metal or fixed charge, and the layer was put at the interface by hand. The potentials have no explicit long-range electrostatics. PET-MAD's energies favour large dipoles more than r²SCAN's do, so it probably exaggerates differences between layers. The slab's free faces can set its gap. The melt's height is fixed by an assumed volume for each oxide, which the added thickness mostly repeats.", "note": "This is one small glass. Its step scatters from glass to glass by 0.6 to 1.2 V, depending on the layer, so only the mean of many is a prediction. A state's shares are as the DFT code divides it among the atoms, and another division would give other shares.", "zero_of_the_shifts": "The blank only adds HfO₂ to HfO₂, which should shift nothing, yet its vacuum step lies 0.26 ± 0.05 V from that of the stack with no layer, for an unknown cause. So the zero of these shifts is unsure by about that much, and those from the blank were mostly more negative than the measured ones. This layer's mean shift is negative from the blank and positive from the stack with no layer, so the calculation doesn't show which way it moves a threshold.", "threshold_shift_of_all_cells_V": {"mean": -0.025, "standard_error": 0.11, "cells": 124, "mean_from_the_stack_with_no_layer": 0.246}, "r2SCAN": {"vacuum_step_hafnia_less_silica_eV": -0.027, "slab_gap_eV": 4.171, "highest_filled_state_shares": {"O": 0.95, "Si": 0.0, "Hf": 0.05, "P": 0.0, "Al": 0.0}, "lowest_empty_state_shares": {"O": 0.72, "Si": 0.26, "Hf": 0.01, "P": 0.01, "Al": 0.02}, "threshold_shift_V": -1.599, "largest_force_left_eV_per_angstrom": 0.074, "dopants": {"Al": {"effective_coordination_number": 4.06, "oxygen_bond_angstrom": 1.814, "share_of_its_oxygens_on_Si": 0.0, "share_of_its_oxygens_on_Hf": 0.67}, "P": {"effective_coordination_number": 3.86, "oxygen_bond_angstrom": 1.536, "share_of_its_oxygens_on_Si": 0.14, "share_of_its_oxygens_on_Hf": 0.29}}, "Si_O_Si_bridges": 47, "oxygens_on_one_Si": 2, "O_O_bonds": 0}, "structure_from_the_learned_potentials": {"cell_angstrom": [10.5, 10.5, 30.0], "elements": "O Si O O O O O O O O O O O Si Si Si O O Si Si O O O O Si Si O Si Si O Si O Si O O O O Si O Si Si O O O Si O O O O O Si O O O O O O O Si O Si O Si O O Si Si Si Si O O O O Hf O O O Hf O O O Hf O O Hf O O Hf Hf O O Hf O O O O Hf O O O O Hf Hf O Hf O Hf Hf O Hf O O O Hf O O Hf O O Hf O O O Hf Hf O Hf O O O O Hf Hf O O Hf O O O O O Hf O O O P O O O O P O O P O O Al O O Al O P Al O O O Al O", "tags": "100110001110111100110010000011100110110001111101011010011110000111001100121121222111221122211111122121222221211212221121221121112212211221112221111111111111111111111111", "positions_angstrom": [[8.216, 9.193, 12.349], [8.002, 7.991, 6.332], [7.133, 3.147, 7.703], [7.868, 6.633, 9.812], [1.013, 5.614, 10.763], [8.863, 3.274, 5.795], [6.727, 7.056, 5.945], [1.797, 2.548, 8.782], [9.929, 7.114, 12.311], [7.468, 7.45, 16.928], [3.166, 6.918, 11.082], [3.029, 1.208, 6.868], [0.306, 9.635, 12.241], [6.887, 10.001, 11.947], [9.76, 3.24, 12.07], [3.266, 6.733, 12.71], [7.755, 9.486, 5.67], [6.931, 1.698, 5.446], [4.787, 4.605, 11.677], [4.219, 9.452, 12.676], [6.109, 5.636, 8.078], [7.339, 0.576, 7.806], [10.38, 3.329, 10.58], [2.779, 5.827, 8.684], [5.842, 5.8, 6.491], [6.678, 1.872, 8.573], [9.803, 2.257, 8.251], [6.895, 0.259, 6.248], [4.935, 9.226, 9.809], [1.786, 6.28, 13.201], [0.522, 5.926, 12.277], [10.271, 7.116, 8.463], [10.006, 3.238, 6.932], [1.64, 0.833, 14.396], [5.538, 3.228, 12.061], [5.298, 10.439, 6.25], [5.828, 5.368, 10.694], [6.916, 2.493, 11.662], [10.113, 4.796, 7.378], [2.876, 5.554, 7.084], [8.895, 7.682, 9.121], [7.066, 2.207, 10.08], [8.169, 3.426, 12.127], [6.342, 9.914, 10.383], [9.607, 8.626, 11.806], [10.161, 1.757, 12.59], [8.03, 8.326, 7.917], [3.406, 4.356, 10.823], [1.516, 6.285, 6.499], [5.793, 9.289, 12.888], [0.556, 0.651, 11.78], [4.183, 9.732, 8.416], [7.034, 1.052, 12.366], [0.881, 2.665, 6.283], [4.234, 6.1, 6.36], [9.46, 8.707, 10.208], [3.52, 8.179, 13.373], [3.918, 9.508, 11.072], [2.572, 5.644, 10.255], [3.01, 3.944, 6.89], [10.464, 6.344, 7.039], [6.355, 4.455, 5.676], [4.367, 0.51, 7.453], [10.404, 4.51, 12.988], [0.32, 0.804, 10.193], [6.285, 6.353, 9.517], [2.219, 2.569, 7.202], [7.271, 3.165, 6.09], [0.352, 2.246, 9.461], [5.37, 7.693, 9.538], [9.401, 7.14, 6.033], [5.075, 1.674, 8.356], [0.528, 9.94, 20.4], [9.228, 10.034, 24.126], [7.313, 9.965, 20.123], [9.26, 6.948, 18.771], [5.728, 8.57, 22.733], [9.135, 5.842, 20.463], [2.228, 0.793, 22.546], [2.229, 3.319, 22.734], [7.478, 0.827, 24.502], [7.251, 9.218, 18.113], [4.048, 7.264, 20.858], [0.298, 7.244, 20.825], [7.477, 7.452, 23.022], [3.976, 6.078, 24.494], [6.861, 0.125, 16.841], [2.134, 6.223, 17.107], [2.228, 10.036, 24.127], [3.979, 8.886, 24.554], [9.226, 0.788, 22.543], [5.599, 0.665, 20.393], [7.5, 1.872, 20.895], [0.465, 7.44, 17.078], [4.046, 7.003, 17.116], [7.51, 7.059, 20.968], [7.678, 3.097, 19.16], [3.978, 0.828, 24.497], [2.228, 8.568, 22.735], [9.234, 9.603, 18.591], [5.729, 6.044, 22.541], [2.347, 5.76, 20.44], [3.978, 2.203, 23.027], [9.228, 3.314, 22.738], [5.728, 4.787, 24.123], [7.475, 3.638, 24.552], [3.976, 7.454, 23.024], [0.498, 3.329, 19.344], [7.477, 8.886, 24.549], [4.024, 8.408, 19.127], [3.926, 1.84, 20.93], [0.479, 3.635, 24.552], [1.81, 4.801, 18.536], [5.729, 10.037, 24.126], [9.23, 8.565, 22.734], [0.475, 6.076, 24.502], [9.142, 0.407, 20.336], [7.348, 4.589, 20.482], [9.231, 6.037, 22.542], [2.27, 0.62, 20.543], [2.222, 6.042, 22.544], [3.978, 3.637, 24.552], [0.595, 4.667, 20.801], [0.285, 8.321, 19.069], [0.477, 7.448, 23.028], [5.811, 7.384, 18.881], [5.759, 5.881, 20.416], [2.215, 7.358, 19.053], [0.478, 8.885, 24.554], [7.477, 6.079, 24.494], [5.954, 1.929, 18.843], [2.228, 4.786, 24.126], [7.477, 2.2, 23.028], [3.84, 9.836, 20.581], [4.04, 4.806, 20.399], [0.478, 2.2, 23.026], [5.728, 3.32, 22.732], [9.769, 0.294, 15.117], [9.349, 4.372, 18.976], [0.636, 1.998, 20.907], [5.73, 0.794, 22.545], [9.228, 4.785, 24.126], [0.476, 0.825, 24.498], [9.356, 1.89, 19.018], [9.433, 5.453, 15.821], [0.379, 1.202, 15.32], [5.24, 9.97, 18.556], [7.604, 3.443, 17.096], [2.104, 1.112, 12.003], [5.323, 2.824, 16.449], [2.74, 1.429, 13.411], [2.306, 9.865, 18.325], [0.166, 2.713, 15.296], [6.214, 4.011, 16.794], [4.404, 5.594, 12.93], [6.076, 5.218, 15.86], [9.195, 6.722, 16.957], [1.083, 0.871, 16.736], [2.108, 1.781, 18.717], [0.161, 4.478, 15.161], [5.888, 4.833, 18.171], [2.371, 0.73, 17.594], [5.494, 1.161, 17.27], [3.668, 0.911, 16.862], [3.103, 2.814, 13.637], [3.847, 0.331, 13.485], [5.83, 6.502, 17.191], [1.7, 5.073, 15.639]]}, "structure_after_r2SCAN": {"cell_angstrom": [10.5, 10.5, 30.0], "elements": "O Si O O O O O O O O O O O Si Si Si O O Si Si O O O O Si Si O Si Si O Si O Si O O O O Si O Si Si O O O Si O O O O O Si O O O O O O O Si O Si O Si O O Si Si Si Si O O O O Hf O O O Hf O O O Hf O O Hf O O Hf Hf O O Hf O O O O Hf O O O O Hf Hf O Hf O Hf Hf O Hf O O O Hf O O Hf O O Hf O O O Hf Hf O Hf O O O O Hf Hf O O Hf O O O O O Hf O O O P O O O O P O O P O O Al O O Al O P Al O O O Al O", "tags": "100110001110111100110010000011100110110001111101011010011110000111001100121121222111221122211111122121222221211212221121221121112212211221112221111111111111111111111111", "positions_angstrom": [[8.223, 9.149, 12.342], [8.002, 7.991, 6.332], [7.133, 3.147, 7.703], [7.861, 6.634, 9.806], [1.006, 5.546, 10.775], [8.863, 3.274, 5.795], [6.727, 7.056, 5.945], [1.797, 2.548, 8.782], [9.925, 7.047, 12.3], [7.334, 6.985, 16.953], [3.137, 6.872, 11.094], [3.029, 1.208, 6.868], [0.332, 9.57, 12.209], [6.88, 9.931, 11.951], [9.737, 3.167, 12.056], [3.237, 6.669, 12.72], [7.755, 9.486, 5.67], [6.931, 1.698, 5.446], [4.779, 4.564, 11.656], [4.219, 9.375, 12.672], [6.109, 5.636, 8.078], [7.339, 0.576, 7.806], [10.348, 3.282, 10.566], [2.779, 5.827, 8.684], [5.842, 5.8, 6.491], [6.678, 1.872, 8.573], [9.803, 2.257, 8.251], [6.895, 0.259, 6.248], [4.926, 9.196, 9.807], [1.767, 6.206, 13.217], [0.504, 5.839, 12.298], [10.271, 7.116, 8.463], [10.006, 3.238, 6.932], [1.667, 0.633, 14.392], [5.509, 3.176, 12.033], [5.298, 10.439, 6.25], [5.828, 5.34, 10.69], [6.889, 2.43, 11.67], [10.113, 4.796, 7.378], [2.876, 5.554, 7.084], [8.895, 7.682, 9.121], [7.069, 2.17, 10.082], [8.148, 3.345, 12.133], [6.34, 9.864, 10.38], [9.616, 8.57, 11.818], [10.155, 1.686, 12.561], [8.03, 8.326, 7.917], [3.408, 4.317, 10.786], [1.516, 6.285, 6.499], [5.792, 9.175, 12.862], [0.57, 0.591, 11.761], [4.183, 9.732, 8.416], [6.979, 0.986, 12.366], [0.881, 2.665, 6.283], [4.234, 6.1, 6.36], [9.462, 8.687, 10.216], [3.504, 8.115, 13.373], [3.909, 9.456, 11.067], [2.556, 5.606, 10.254], [3.01, 3.944, 6.89], [10.464, 6.344, 7.039], [6.355, 4.455, 5.676], [4.367, 0.51, 7.453], [10.384, 4.414, 12.973], [0.348, 0.767, 10.169], [6.279, 6.339, 9.524], [2.219, 2.569, 7.202], [7.271, 3.165, 6.09], [0.355, 2.216, 9.456], [5.344, 7.662, 9.522], [9.401, 7.14, 6.033], [5.075, 1.674, 8.356], [0.41, 9.398, 20.429], [9.107, 9.463, 24.163], [7.169, 9.453, 20.158], [9.114, 6.4, 18.808], [5.606, 7.999, 22.77], [9.0, 5.296, 20.503], [2.107, 0.222, 22.583], [2.107, 2.748, 22.771], [7.357, 0.256, 24.539], [7.1, 8.739, 18.164], [3.934, 6.736, 20.876], [0.164, 6.687, 20.863], [7.356, 6.881, 23.06], [3.855, 5.507, 24.531], [6.73, -0.339, 16.893], [2.015, 5.798, 17.166], [2.107, 9.464, 24.164], [3.858, 8.315, 24.591], [9.105, 0.217, 22.58], [5.461, 0.162, 20.438], [7.396, 1.332, 20.933], [0.319, 6.975, 17.13], [3.909, 6.614, 17.161], [7.382, 6.504, 20.993], [7.591, 2.539, 19.204], [3.857, 0.257, 24.534], [2.107, 7.997, 22.772], [9.089, 9.067, 18.648], [5.607, 5.473, 22.578], [2.23, 5.244, 20.478], [3.856, 1.632, 23.064], [9.106, 2.742, 22.775], [5.607, 4.216, 24.16], [7.354, 3.067, 24.59], [3.855, 6.883, 23.061], [0.401, 2.812, 19.381], [7.356, 8.315, 24.586], [3.894, 7.915, 19.16], [3.79, 1.314, 20.954], [0.358, 3.064, 24.59], [1.676, 4.323, 18.531], [5.608, 9.466, 24.163], [9.108, 7.994, 22.772], [0.354, 5.505, 24.54], [9.025, -0.127, 20.381], [7.201, 4.048, 20.474], [9.11, 5.466, 22.579], [2.136, 0.097, 20.579], [2.101, 5.471, 22.581], [3.857, 3.066, 24.589], [0.512, 4.113, 20.84], [0.135, 7.787, 19.131], [0.356, 6.877, 23.065], [5.704, 6.949, 18.911], [5.629, 5.358, 20.432], [2.082, 6.877, 19.105], [0.357, 8.314, 24.591], [7.356, 5.508, 24.531], [5.826, 1.448, 18.898], [2.106, 4.215, 24.163], [7.356, 1.629, 23.065], [3.701, 9.316, 20.624], [3.903, 4.28, 20.445], [0.357, 1.629, 23.064], [5.606, 2.749, 22.769], [9.76, 0.027, 14.906], [9.246, 3.823, 19.034], [0.509, 1.449, 20.934], [5.609, 0.223, 22.582], [9.107, 4.214, 24.163], [0.354, 0.254, 24.535], [9.254, 1.336, 19.043], [9.288, 5.022, 15.846], [0.359, 0.885, 15.294], [5.082, 9.522, 18.589], [7.403, 3.046, 17.19], [2.11, 1.052, 12.013], [5.134, 2.373, 16.548], [2.731, 1.32, 13.442], [2.168, 9.368, 18.304], [0.154, 2.394, 15.394], [6.0, 3.578, 16.888], [4.385, 5.535, 12.914], [5.888, 4.762, 15.917], [9.048, 6.261, 17.008], [0.975, 0.385, 16.691], [1.978, 1.277, 18.716], [0.084, 4.147, 15.213], [5.63, 4.435, 18.216], [2.244, 0.234, 17.596], [5.345, 0.676, 17.339], [3.536, 0.425, 16.859], [3.055, 2.705, 13.709], [3.878, 0.264, 13.463], [5.681, 6.072, 17.227], [1.611, 4.79, 15.592]]}, "run_times": ["melt and quench of 2 cells with the learned potential PET-MAD, 64 runs (168 atoms): 2,604 to 7,128 s each on 4 vCPUs (AMD EPYC, Intel Xeon).", "r²SCAN relaxation, 127 runs (168 atoms): 114 to 1,436 s each on 16 vCPUs (AMD EPYC, Intel Xeon).", "HSE06 single point, 4 runs (168 atoms): 409 to 771 s each on 16 vCPUs (AMD EPYC, Intel Xeon)."]}